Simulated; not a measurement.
{"formula": "ZnFeIrO6", "space_group": "P-31c", "property": "surface energy and band edges", "of": {"face": "(0 0 0 1)", "termination": "half a plane of Zn, with 3 O at 1.17 Å beneath it as cut"}, "method": {"name": "r²SCAN on a slab, with HSE06 for the band edges that are marked so", "program": "dft", "known_error": "Magnets with a gap are untested, and on ten faces of other crystals ionisation energies were on average 0.8 eV too low in r²SCAN and 0.4 eV off in HSE06, and up to 1.7 and 1.1 too low."}, "notes": ["The slab was started in the crystal's magnetic order, and no other was tried at the face.", "The band edges are the crystal's own, and leave out the face's states in the gap.", "The moments are sizes, for each element's outermost atoms, however deep those lie. Each is within a sphere whose radius is about 0.4 of its atom's shortest bond, so a change in that bond at the face changes the value by that alone.", "The cut leaves half of one plane on each side, and a face that ends in a whole plane can have very different values.", "The cut breaks 14.2 Zn–O (2.10 Å) bonds per nm², for the two new faces together.", "The slab's atoms weren't shaken in DFT, so any distortion that orders the orbitals at the face may have been missed. In our tests with a U on six faces whose ions have a choice of orbitals, shaking lowered two surface energies, by 12 and 23%.", "The slab is bare and stoichiometric. A learned potential (PET-OMat) chose its cut and starting positions, from which r²SCAN relaxed it, with its middle held. A reconstruction may have been missed.", "The remaining notes are on the crystal's structure and ground state.", "The ground state's two gaps alone don't show whether spin–orbit coupling has inverted the bands.", "With spin–orbit coupling a gap in r²SCAN is usually too narrow, unless the bands are inverted, so it needn't be nearer the real one than the gap without.", "The magnetic orders were compared without spin–orbit coupling, which is strong on Ir, and can change which is lowest.", "r²SCAN can choose the wrong magnetic order, or give one to a crystal that really has none."], "caution": "Some of these results are doubtful; see the notes after them.", "values": {"surface_energy_J_per_m2": 0.65, "ionisation_energy_eV": 6.39, "electron_affinity_eV": 6.04, "ionisation_energy_hse06_eV": 6.64, "electron_affinity_hse06_eV": 5.9, "gap_at_face_eV": 0.23, "empty_surface_states_below_conduction_bottom_eV": 0.12, "tensile_surface_stress_averaged_over_directions_N_per_m": -2.2, "outer_atoms_move_out_from_slab_middle_A": {"Zn": -0.83}, "moment_within_spheres_of_topmost_atoms_μB": {"Fe": 2.04, "Ir": 0.77}, "their_moment_within_spheres_in_the_crystal_μB": {"Fe": 2.06, "Ir": 0.77}}, "structure": {"cell": {"a": 4.947, "c": 8.722}, "sites": [["Zn", "2b", 0, 0, 0], ["Fe", "2c", "1/3", "2/3", 0.25], ["Ir", "2d", "2/3", "1/3", 0.25], ["O", "12i", -0.0141, 0.3459, 0.634]], "relaxed_in": "r²SCAN", "starting_structure": "a calculated one from the Alexandria database", "slab": {"atoms": 108, "thickness_A": 26.2, "surface_cell": {"a": 4.95, "b": 8.57, "gamma": 90.0}}}, "ground_state": {"method": "r²SCAN", "program": "dft", "energy_above_hull_meV_per_atom": 60, "magnetic_order": "antiferromagnetic"}, "notes_on_the_results": {"notes": ["In r²SCAN+U (U = 2.5 eV on Fe) the crystal has a gap of 0.27 eV. Here it's relaxed and cut without the U, which our slabs keep only for closed shells, or for magnets with a clear gap. The slab's d or f electrons may still have settled in other orbitals than the crystal's, which isn't checked directly.", "The values leave out spin–orbit coupling, which takes the crystal's gap from 0.35 to 0.22 eV, and can move both band edges. If it inverts the bands, the real face may have states that cross the gap.", "Another cut of this face gives 0.8 J/m², as the mean of its two sides.", "The remaining notes are on the crystal's structure and ground state.", "Without a U, the gap in r²SCAN of a compound with moments on an open d shell can be several times too narrow."]}, "run_times": {"this_property": ["The learned potential PET-OMat, first guess at the structure, which DFT may not use (18 atoms): 12 s on 4 vCPUs (AMD EPYC).", "The learned potential PET-OMat, screening and relaxations of candidate slabs, 4 runs: from 1.9 min (at most 96 atoms, 1 face) to 11 min (at most 96 atoms, 11 faces) on 16 vCPUs (AMD EPYC), summing to 23 min.", "r²SCAN single point, 18 runs (spin-polarised): from 20 s (36 atoms, 25 k-points, cell with vacuum) to 8.1 min (90 atoms, 77 k-points, cell with vacuum) on 16 vCPUs (AMD EPYC), summing to 44 min.", "r²SCAN single point (18 atoms, 144 k-points, spin-polarised): 22 s on 4 vCPUs (AMD EPYC).", "r²SCAN relaxation in a fixed cell, 10 runs (spin-polarised, cell with vacuum): from 32 s (36 atoms, 25 k-points, 6 steps) to 5.5 min (108 atoms, 10 k-points, 8 steps) on 16 vCPUs (AMD EPYC), summing to 29 min.", "HSE06 single point with band energies, 2 runs (18 atoms, 48 k-points, bands at 5 k-points, spin-polarised): 87 s to 1.7 min each on 16 vCPUs (AMD EPYC).", "PBEsol+U single point, 7 runs (18 atoms, 18 k-points, spin-polarised): 9 to 17 s each on 4 vCPUs (AMD EPYC), summing to 93 s.", "PBEsol+U search for the lowest filling of the orbitals (18 atoms, 18 k-points, spin-polarised, light settings): 39 s on 4 vCPUs (AMD EPYC).", "r²SCAN single point with band energies, 2 runs (18 atoms, bands at 1 k-point, spin-polarised): 13 s (48 k-points) and 24 s (144 k-points) on 4 vCPUs (AMD EPYC).", "r²SCAN single point with band energies, 2 runs (108 atoms, spin-polarised, cell with vacuum): 7.8 min (18 k-points, bands at 22 k-points) and 8.0 min (24 k-points, bands at 29 k-points) on 16 vCPUs (AMD EPYC).", "HSE06 single point, 3 runs (spin-polarised, cell with vacuum): from 14 min (72 atoms, 8 k-points) to 16 min (36 atoms, 25 k-points) on 16 vCPUs (AMD EPYC), summing to 45 min.", "HSE06 single point, with its SCF unconverged (54 atoms, 15 k-points, spin-polarised, cell with vacuum): 10 min on 16 vCPUs (AMD EPYC).", "HSE06 single point, unfinished (54 atoms, 15 k-points, spin-polarised, cell with vacuum): 6.7 h on 16 vCPUs (AMD EPYC).", "Together these used 152 vCPU-hours.", "These runs were for 4 cuts of its faces together."]}}